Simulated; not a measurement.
{"formula": "Y8CP3S4", "space_group": "R-3m", "property": "optical response and colour of a metal", "method": {"name": "r²SCAN", "program": "dft", "known_error": "In our tests on 21 metals, its reflectance near 633 nm missed the measured one by 4 percentage points in the median, but by 19 to 28 in copper, TiN and AuAl₂, and in an earlier test by 38 in VN."}, "notes": ["The spectrum is that of independent particles, without local fields or spin–orbit coupling. The free electrons' damping isn't calculated, but taken as 0.1 eV. The transitions between bands are smeared by 0.1 eV, and their lifetimes, which would smooth peaks and dips, are left out.", "A reflectance is a flat surface's at normal incidence, and the colour is that of its mirror reflection in daylight. They and ε are means over polarisations. The film is free-standing and has that mean ε, and the sunlight is AM1.5G. The sphere is far smaller than the wavelength, and a value for a range is a mean over photon energy. The dip is the lowest clear local minimum from 390 to 750 nm, and its place is only rough.", "The lowest plasmon is taken as the first energy at which ε₁ rises through zero with an ε₂ under 2, or under 5 if that zero is sharp. The strongest peak of energy loss can lie far higher."], "structure": {"cell": {"a": 7.835, "c": 19.286}, "sites": [["Y", "6c", 0, 0, 0.2526], ["Y", "18h", 0.1571, 0.8429, 0.0764], ["C", "3a", 0, 0, 0], ["P", "9e", 0.5, 0, 0], ["S", "3b", 0, 0, 0.5], ["S", "9d", 0.5, 0, 0.5]], "relaxed_in": "r²SCAN", "starting_structure": "a calculated one from the Alexandria database"}, "values": {"unscreened_plasma_energy_of_free_electrons_eV": 4.34, "least_unscreened_plasma_energy_over_polarisations_eV": 4.11, "polarisation_of_plasmon_and_onset": "none, as they are those of the mean ε", "lowest_plasmon_eV": 1.58, "interband_onset_eV": null, "width_of_clear_window_above_plasmon_eV": 0.0, "reflectance_percent": {"450 nm": 25, "550 nm": 24, "633 nm": 16, "650 nm": 14}, "permittivity_at_633_nm": {"ε1": 4.8, "ε2": 1.9}, "dip_in_reflectance": {"wavelength_nm": 730, "reflectance_percent": 7}, "interband_ε2": {"0.5 eV": 12, "0.75 eV": 3.9, "1 eV": 2.1, "1.25 eV": 1.6, "1.5 eV": 1.3, "2 eV": 2.0, "3 eV": 4.9, "5 eV": 6.6}, "colour_CIELAB": {"L*": 54, "a*": -7, "b*": -4, "C*": 8}, "sunlight_absorbed_by_an_opaque_piece_percent": 58, "daylight_through_a_10_nm_film_percent": 65, "width_of_hyperbolic_range_eV": 0.0, "absorption_of_a_small_sphere_in_water_um2_per_um3": {"400 to 700 nm": 11, "700 to 1350 nm": 24}, "mean_interband_ε2_from_800_to_2500_nm": 3.1}, "ground_state": {"method": "r²SCAN", "program": "dft", "energy_above_hull_meV_per_atom": 23, "magnetic_order": "none"}, "notes_on_the_results": {"notes": ["The free electrons' plasma energy is 4.34 eV (4.4 across c and 4.1 along c). With the transitions between bands, the lowest plasmon lies at 1.58 eV, where the mean ε₁ rises through zero and ε₂, with the free electrons' part, is 1.6. By axis, the lowest plasmons are: 1.59 eV across c and none under 8 eV (a zero at 1.53 eV is too damped) along c.", "Up to 8 eV, the mean ε₂ of the transitions between bands has a local peak of 8.6 at 6.3 eV. It is already over 1 at 0.3 eV, the lowest energy that is looked at, so no onset is given. It is over 1 at the plasmon, so no clear window, in which it would stay under 1, opens there.", "At 633 nm, depending on the polarisation, it reflects 17% across c and 15% along c, a contrast of 2 points.", "Between 0.5 and 5 eV, a small sphere of it in water absorbs with its most prominent peak at 1.38 eV, where its cross-section for each volume is 68 μm² per μm³ and ε is −3.4 + 1.8i for the polarisation that absorbs most. The sphere's plasmon needs ε₁ near −3.5 and a small ε₂.", "From 6.97 eV to 7.87 eV, ε₁ is negative for one polarisation and positive for another, and that is the widest of several such stretches. But to count as hyperbolic it has to be larger in size than ε₂ in both, and no such range is 0.05 eV wide. Within that stretch it comes nearest at 7.40 eV, where ε is −0.84 + 6.3i across c and 1.0 + 6.2i along c."]}, "run_times": {"this_property": ["r²SCAN single point with independent-particle optics (16 atoms, 6×6×6 k-mesh, 204 bands, k·p interpolation between the k-points): 2.4 min on 4 vCPUs (AMD EPYC)."]}}